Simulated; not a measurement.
{"material": "I4/mmm In(001) on P-1 HfZrO₄(001) [baddeleyite (001)]", "family": "metals on semiconductors and insulators", "design": {"substrate": "HfZrO4", "film": "In", "fit": 1}, "method": "One abrupt interface between two stoichiometric slabs in vacuum, at 0 K, with the film strained to the substrate. Indices are on the axes of each space group's standard setting. Each crystal was relaxed beforehand in r²SCAN+rVV10 in VASP. The learned potential PET-MAD ranked its faces and endings, and with D3 chose the arrangement, and but for magnetic metals and some other magnets set the film's thinning and inner displacements and each slab's far face, which DFT holds as they are. r²SCAN+rVV10 in our DFT code (PAW, 480 eV, dipole correction) relaxed up to 6 Å on each side of the interface, and the same atoms of each slab alone, for up to three pairs of endings. The values are those of the pair with the highest work of separation less the cost of its two cuts, which is the potential's less what the bare slabs gain in DFT. Band edges are those of the unstrained bulk crystals in HSE06, plus any spin–orbit shift from r²SCAN in VASP, lined up by the atoms' potentials in each slab's middle, and followed to the interface along any field there.", "check_against_measurements": {"summary": "The barriers were compared with published measurements on 249 pairs, whatever face was measured and with a pair's two barriers related by its measured gap, and were 0.45 eV off for electrons and 0.53 for holes (root mean square), with the largest misses on wide gaps. Their differences between two substrates under one metal beat predicting none, though for electrons only narrowly without the gaps of over 5 eV, but those between two metals on one substrate didn't: they were 0.44 eV off against 0.38, though 70% of those measured at 0.2 eV or more had the right sign. The works were compared with those of 62 pairs, mostly from liquid drops on ceramics or glass and then raised by 28% (the median by which the solid metals' calculated surface energies exceed their liquids' measured surface tensions), and were 0.76 J/m² too high on average, most of all on nitrides, SiC and diamond, and their differences were worse than predicting none (1.04 against 0.54 J/m²). The dipole is unchecked. Where two metals' barriers were calculated to differ by 0.65 eV or more, the measured difference was typically a third of that, so a ranking of metals is the calculation's, and may not hold in real contacts. The 25 electron barriers that were calculated at 0.6 eV or less, with 1.5 eV or more for holes, were 0.5 eV too low on average. About a fifth of the library was added after this comparison: most of its magnets, ordered alloys and semimetals, every crystal of over 24 atoms, and those with Pr, Nd or a noble gas. Eleven electron barriers with those metals, seven of them Cr's, were then 0.77 eV off, or 0.43 without Cr on BN, which was 2.2 eV too low. Three more were stopped unfinished.", "properties": {"electron barrier": {"bar": "missed, with an error in a change of substrate of 0.63 eV, against a bar of 0.40 and 1.31 for predicting no change", "least_change_taken_as_resolved": "0.65 eV"}, "hole barrier": {"bar": "missed, with an error in a change of substrate of 0.80 eV, against a bar of 0.40 and 1.71 for predicting no change", "least_change_taken_as_resolved": "0.8 eV"}}, "failed": {"a barrier's change between two metals on one substrate": "an error of 0.44 eV, against a bar of 0.40 and 0.38 for predicting no change", "work of separation": "an error in a change of 1.04 J/m², against a bar of 0.45 and 0.54 for predicting no change"}}, "warnings": ["HfZrO₄ is a small ordered cell, which stands for a crystal whose mixed atoms are usually disordered. Its gap and band edges may differ from a random one's by a few tenths of an eV.", "Nothing tests how far the two crystals would react in time, or whether this interface could be grown. Other faces, endings or oxygen contents can give very different values."], "caution": "Some of these results are doubtful; see the notes after them.", "substrate": {"formula": "HfZrO4", "space_group": "P-1", "face": "(001)", "cells_in_the_ending": 1, "outer_planes_before_relaxing": "O, ZrO at 0.8 Å, HfO at 1.6 Å, O₂ at 2.5 Å (the cut goes through a plane of O₂, and leaves it partly filled, with O)", "on_the_relaxed_bare_face": "each element's outermost atom lies at a depth of 0.0 Å for O, 0.9 Å for Zr and 1.2 Å for Hf", "hse06_gap_eV": 5.37, "r2scan_rvv10_gap_without_spin_orbit_coupling_eV": 4.29, "spin_orbit_coupling_included": true, "bare_ionisation_energy_eV": 8.3, "bare_electron_affinity_eV": 2.93}, "film": {"formula": "In", "space_group": "I4/mmm", "face": "(001)", "cells_in_the_ending": 1, "outer_planes_before_relaxing": "In, In at 2.4 Å", "note": "The lattice lengths are the unstrained crystal's, and the bare levels the strained film's.", "bare_work_function_eV": 3.92}, "fit": "5 cells of In(001) on 2 of HfZrO₄(001), with [2-10] along [1-10], in 53.2 Å² and 121 atoms; the film is strained by −0.7% and −2.1% in the plane and +3.3% along its normal", "values": {"electron_barrier_eV": 1.2, "hole_barrier_eV": 4.17, "work_of_separation_J_per_m2": 0.59, "shortest_distance_across_A": 2.32, "interface_dipole_eV": -0.21}, "standard_errors": {}, "definitions": {"electron_barrier_eV": "The substrate's conduction edge less the Fermi level.", "hole_barrier_eV": "The Fermi level less the substrate's valence edge.", "work_of_separation_J_per_m2": "The energy to part the interface into two relaxed slabs, with the film still strained.", "shortest_distance_across_A": "The shortest distance between an atom of the substrate and one of the film.", "interface_dipole_eV": "How far joining raises the film's levels against the substrate's, from where a common vacuum level puts them."}, "search": ["the learned potential PET-MAD, with D3's dispersion, relaxed 32 placings of 2 pairs of endings, and has a work of separation of 0.66 J/m² for this one", "HfZrO₄ ends, before relaxing and in one cell of its face, in O, ZrO at 0.8 Å, HfO at 1.6 Å, O₂ at 2.5 Å (the cut goes through a plane of O₂, and leaves it partly filled, with O)", "HfZrO₄'s indices are on its ordered cell's axes, and its (001) is the (001) face of its parent baddeleyite"], "other_endings": ["in the same DFT with HfZrO₄ ending in O, HfO at 0.8 Å, ZrO at 1.5 Å, O₂ at 2.5 Å (the cut goes through a plane of O₂, and leaves it partly filled, with O), which ranks 0.04 J/m² behind: electron barrier 1.09 eV, hole barrier 4.27 eV, dipole −0.17 eV and work of separation 0.60 J/m², with a bare ionisation energy of 8.36 eV for HfZrO₄ and In–O nearest across (its joined cell's furthest atom, of In, moved 1.31 Å; less sure, for a rearranged joined cell and a slab that may have changed form)"], "bonding": "shortest distance across 2.32 Å (In–O, the film's atom first); contacts within 1.17 times their covalent radii and 0.7 Å of both atoms' shortest: In–O 3.8 per nm² at 2.32–2.40 Å, In–Zr 3.8 per nm² at 3.27–3.32 Å", "structure": {"cell_A": [[-5.106, 5.194, 0.0], [-5.131, -5.194, 0.0], [0.0, 0.0, 46.08]], "symbols": "O O Zr Hf O O O O Hf Zr O O O O Zr Hf O O O O Hf Zr O O O O Zr Hf O O O O Hf Zr O O O O Zr Hf O O O O Hf Zr O O O O Zr Hf O O O O Hf Zr O O O O Zr Hf O O O O Hf Zr O O O O Zr Hf O O O O Hf Zr O O O O Zr Hf O O O O Hf Zr O O In In In In In In In In In In In In In In In In In In In In In In In In In", "substrate_atoms": 96, "positions_from_the_learned_potential_A": [[-7.44, -1.47, 6.98], [-5.14, -4.12, 7.32], [-8.68, -0.18, 7.88], [-6.31, -2.71, 8.16], [-4.76, 3.68, 8.64], [-2.76, 1.36, 9.05], [-7.5, -1.19, 9.55], [-5.56, -3.47, 10.09], [-3.85, 2.86, 10.46], [-1.61, 0.26, 10.84], [-5.05, 4.31, 11.21], [-3.2, 1.36, 11.8], [-7.86, -1.33, 12.11], [-0.9, 0.89, 12.8], [-9.41, -0.19, 13.07], [-7.2, -2.78, 13.5], [-5.47, -1.71, 13.78], [-3.63, 1.3, 14.48], [-8.27, -1.25, 14.7], [-6.44, -3.44, 15.4], [-4.7, 2.83, 15.68], [-2.49, 0.24, 16.11], [-5.88, -0.85, 16.38], [-4.07, 1.37, 17.09], [-8.69, -1.33, 17.31], [-1.76, 0.88, 18.02], [-5.15, -0.21, 18.3], [-2.93, 2.4, 18.72], [-6.34, -1.72, 19.0], [-4.5, 1.28, 19.71], [-4.0, 3.93, 19.92], [-2.18, 1.75, 20.62], [-5.58, -2.38, 20.9], [-3.36, 0.23, 21.33], [-6.75, -0.86, 21.6], [-4.93, 1.35, 22.33], [-4.43, 3.85, 22.61], [-2.61, 0.89, 23.23], [-6.04, -0.23, 23.53], [-3.81, 2.35, 23.93], [-7.19, -1.76, 24.24], [-5.31, -3.94, 24.89], [-4.85, 3.9, 25.34], [-2.93, 1.56, 25.8], [-6.48, -2.44, 26.13], [-4.15, 0.23, 26.58], [-7.57, -0.98, 26.93], [-5.51, -3.68, 27.46], [-2.32, -1.47, 6.98], [-5.13, 1.07, 7.32], [-3.56, -0.18, 7.88], [-6.3, 2.48, 8.16], [-4.77, -1.52, 8.64], [-7.87, 1.36, 9.05], [-2.38, -1.19, 9.55], [-5.55, 1.72, 10.09], [-3.86, -2.34, 10.46], [-6.73, 0.26, 10.84], [-5.06, -0.89, 11.21], [-8.32, 1.36, 11.8], [-2.74, -1.33, 12.11], [-6.02, 0.89, 12.8], [-4.29, -0.19, 13.07], [-7.19, 2.41, 13.5], [-5.46, 3.48, 13.78], [-8.75, 1.3, 14.48], [-3.15, -1.25, 14.7], [-6.43, 1.76, 15.4], [-4.72, -2.37, 15.68], [-7.61, 0.24, 16.11], [-5.87, 4.34, 16.38], [-4.09, -3.83, 17.09], [-3.58, -1.33, 17.31], [-6.88, 0.88, 18.02], [-5.14, 4.99, 18.3], [-2.95, -2.79, 18.72], [-6.32, 3.47, 19.0], [-4.51, -3.91, 19.71], [-4.01, -1.26, 19.92], [-7.29, 1.75, 20.62], [-5.57, 2.82, 20.9], [-8.47, 0.23, 21.33], [-1.63, -0.86, 21.6], [-4.93, -3.84, 22.32], [-4.44, -1.34, 22.61], [-7.72, 0.89, 23.24], [-0.91, -0.21, 23.54], [-3.82, -2.83, 23.94], [-2.09, -1.72, 24.28], [-5.33, 1.24, 24.91], [-4.87, -1.3, 25.35], [-8.06, 1.61, 25.83], [-6.45, 2.77, 26.14], [-9.21, 0.22, 26.59], [-2.46, -0.99, 27.05], [-5.31, 1.7, 27.45], [-6.42, -3.29, 39.1], [-4.37, -2.26, 36.69], [-6.42, -3.29, 34.3], [-4.26, -2.35, 31.95], [-6.48, -3.48, 29.53], [-5.39, -0.18, 39.1], [-3.34, 0.86, 36.69], [-5.39, -0.17, 34.3], [-3.37, 0.84, 31.91], [-5.38, -0.58, 29.55], [-8.46, 0.86, 39.1], [-6.41, 1.9, 36.69], [-8.45, 0.87, 34.3], [-6.22, 1.97, 31.72], [-8.25, 0.84, 29.64], [-2.32, -1.22, 39.1], [-0.27, -0.18, 36.69], [-2.32, -1.21, 34.3], [-0.24, -0.18, 31.87], [-2.38, -1.18, 29.37], [-4.36, 2.94, 39.1], [-7.44, -1.22, 36.69], [-4.35, 2.95, 34.3], [-7.38, -1.22, 31.97], [-4.31, 2.99, 29.21]], "relaxed_positions_A": [[-7.44, -1.47, 6.98], [-5.14, -4.12, 7.32], [-8.68, -0.18, 7.88], [-6.31, -2.71, 8.16], [-4.76, 3.68, 8.64], [-2.76, 1.36, 9.05], [-7.5, -1.19, 9.55], [-5.56, -3.47, 10.09], [-3.85, 2.86, 10.46], [-1.61, 0.26, 10.84], [-5.05, 4.31, 11.21], [-3.2, 1.36, 11.8], [-7.86, -1.33, 12.11], [-0.9, 0.89, 12.8], [-9.41, -0.19, 13.07], [-7.2, -2.78, 13.5], [-5.47, -1.71, 13.78], [-3.63, 1.3, 14.48], [-8.27, -1.25, 14.7], [-6.44, -3.44, 15.4], [-4.7, 2.83, 15.68], [-2.49, 0.24, 16.11], [-5.88, -0.85, 16.38], [-4.07, 1.37, 17.09], [-8.69, -1.33, 17.31], [-1.76, 0.88, 18.02], [-5.15, -0.21, 18.3], [-2.93, 2.4, 18.72], [-6.34, -1.72, 19.0], [-4.5, 1.28, 19.71], [-4.0, 3.93, 19.92], [-2.18, 1.75, 20.62], [-5.58, -2.38, 20.9], [-3.36, 0.23, 21.33], [-6.75, -0.86, 21.6], [-4.93, 1.36, 22.3], [-4.43, 3.86, 22.58], [-2.62, 0.88, 23.22], [-6.04, -0.23, 23.54], [-3.81, 2.36, 23.94], [-7.19, -1.76, 24.21], [-5.31, -3.95, 24.87], [-4.86, 3.9, 25.32], [-2.95, 1.59, 25.79], [-6.49, -2.43, 26.14], [-4.16, 0.22, 26.57], [-7.54, -0.95, 26.9], [-5.52, -3.66, 27.43], [-2.32, -1.47, 6.98], [-5.13, 1.07, 7.32], [-3.56, -0.18, 7.88], [-6.3, 2.48, 8.16], [-4.77, -1.52, 8.64], [-7.87, 1.36, 9.05], [-2.38, -1.19, 9.55], [-5.55, 1.72, 10.09], [-3.86, -2.34, 10.46], [-6.73, 0.26, 10.84], [-5.06, -0.89, 11.21], [-8.32, 1.36, 11.8], [-2.74, -1.33, 12.11], [-6.02, 0.89, 12.8], [-4.29, -0.19, 13.07], [-7.19, 2.41, 13.5], [-5.46, 3.48, 13.78], [-8.75, 1.3, 14.48], [-3.15, -1.25, 14.7], [-6.43, 1.76, 15.4], [-4.72, -2.37, 15.68], [-7.61, 0.24, 16.11], [-5.87, 4.34, 16.38], [-4.09, -3.83, 17.09], [-3.58, -1.33, 17.31], [-6.88, 0.88, 18.02], [-5.14, 4.99, 18.3], [-2.95, -2.79, 18.72], [-6.32, 3.47, 19.0], [-4.51, -3.91, 19.71], [-4.01, -1.26, 19.92], [-7.29, 1.75, 20.62], [-5.57, 2.82, 20.9], [-8.47, 0.23, 21.33], [-1.63, -0.86, 21.6], [-4.94, -3.84, 22.3], [-4.45, -1.34, 22.58], [-7.73, 0.88, 23.23], [-0.91, -0.22, 23.55], [-3.81, -2.83, 23.94], [-2.08, -1.73, 24.25], [-5.33, 1.23, 24.87], [-4.87, -1.3, 25.31], [-8.07, 1.63, 25.82], [-6.46, 2.77, 26.16], [-9.21, 0.23, 26.6], [-2.45, -0.96, 27.01], [-5.32, 1.68, 27.4], [-6.27, -2.8, 39.53], [-4.22, -1.77, 37.13], [-6.27, -2.8, 34.73], [-4.23, -2.33, 32.1], [-6.35, -3.49, 29.59], [-5.24, 0.31, 39.53], [-3.19, 1.35, 37.13], [-5.24, 0.32, 34.73], [-3.29, 0.77, 32.09], [-5.25, -0.51, 29.61], [-8.31, 1.35, 39.53], [-6.26, 2.39, 37.13], [-8.3, 1.36, 34.73], [-6.24, 1.87, 31.9], [-8.24, 0.87, 29.66], [-2.17, -0.73, 39.53], [-0.12, 0.31, 37.13], [-2.17, -0.72, 34.73], [-0.13, -0.27, 32.14], [-2.22, -1.21, 29.38], [-4.21, 3.43, 39.53], [-7.29, -0.73, 37.13], [-4.2, 3.43, 34.73], [-7.33, -1.29, 31.95], [-4.28, 2.98, 29.3]], "largest_force_eV_per_A": 0.033}, "notes_on_the_results": {"known_limit": "Against measurements of liquid metals on crystals with a gap, this method's works of separation did worse than predicting no change. They are those of ideal, clean faces, and can be many times the measured ones, above all on diamond, SiC and nitrides. ", "warnings": ["HfZrO₄'s bare levels, and so the dipole, are those of its partly filled plane, and may be far from a real surface's. So may the line-up, where the crystals hardly bond.", "The calculated cell of In differs in shape from its measured one by over 5%, so the fit and the strains may not be the real crystal's.", "In the joined cell, through much of the slab of In, some distances between neighbours have changed by about 0.5 Å beyond any strain, so it may no longer have the structure that is named."]}, "run_times": ["structure search with the learned potential PET-MAD and D3 (121 atoms): 208 s on 16 vCPUs (AMD EPYC).", "r²SCAN+rVV10 potentials and edges of a bulk crystal in our DFT code (12 atoms): 6 s on 16 vCPUs (AMD EPYC).", "HSE06 band edges of a bulk crystal in our DFT code (12 atoms): 9 s on 16 vCPUs (AMD EPYC).", "r²SCAN+rVV10 relaxation of a slab in our DFT code, 5 runs (25 to 121 atoms): 25 to 431 s each on 16 vCPUs (AMD EPYC).", "r²SCAN+rVV10 single point of a slab in our DFT code, 2 runs (121 atoms): 405 to 447 s each on 60 vCPUs (Intel Xeon).", "r²SCAN+rVV10 single point of a slab in our DFT code, 3 runs (25 to 96 atoms): 38 to 206 s each on 16 vCPUs (AMD EPYC)."]}